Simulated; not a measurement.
{"material": "amorphous SiO₂/largely crystalline HfO₂ with an oxide layer of 50% Sn and 50% Ti, at 10.9×10¹⁴ cations/cm²", "family": "thinner and thicker dipole layers between amorphous silica and largely crystalline hafnia", "design": {"dopant": "Ti", "codopant": "Sn", "share": 50, "cations": 12}, "added_cations_1e14_per_cm2": {"Sn": 5.44, "Ti": 5.44}, "method": "Learned potentials made this structure. NEP89 quenched the two films, and PET-MAD relaxed them, and then, with every mass set to 25 u, melted the middle of the stack at 5000 K, held it at 3200 K for 4.5 ps, cooled it to 1400 K in 9 ps and then to 100 K, and relaxed it. r²SCAN at 500 eV (PAW, Γ point, dipole correction) then relaxed it for up to 12 steps, towards 0.12 eV/Å. Atoms tagged 0 stayed where the potentials put them, and those tagged 2 moved as one body. The undoped stacks' and crystalline oxides' values were calculated beforehand in the DFT code, with the same PAW files. A threshold shift is the vacuum step of a blank, which is the same stack with a layer of HfO₂, less this stack's. The blank's layer has as many cations as this one. What HSE06 adds to the blank is taken from a blank with eight. No cell was tested for whether bonds still join the silica to the hafnia.", "check_against_measurements": "At this dose the method failed its check. With La, Al and Y, mean shifts from the blank were 0.37 V off, where predicting no shift gives 0.29, though the three came out in the measured order. From the stack with no layer, which wasn't the check's zero, they were 0.20 V off. The measured values were interpolated or scaled from other doses, and the other elements and quantities are unchecked at this one. No measured shift was compared for Sn. Measured with Ti alone, in other stacks: about +0.25 V for 1 nm of its oxide (Maeng et al., Applied Physics Letters 96, 082905, 2010).", "limits": "There is no silicon channel, gate metal or fixed charge, and the layer was put at the interface by hand. The potentials have no explicit long-range electrostatics. PET-MAD's energies favour large dipoles more than r²SCAN's do, so it probably exaggerates differences between layers. The slab's free faces can set its gap. The melt's height is fixed by an assumed volume for each oxide, which the added thickness mostly repeats.", "note": "This is one small glass. Its step scatters from glass to glass by 0.6 to 1.2 V, depending on the layer, so only the mean of many is a prediction. A state's shares are as the DFT code divides it among the atoms, and another division would give other shares.", "zero_of_the_shifts": "The blank only adds HfO₂ to HfO₂, which should shift nothing, yet its vacuum step lies 0.41 ± 0.05 V from that of the stack with no layer, for an unknown cause. So the zero of these shifts is unsure by about that much, and those from the blank were mostly more negative than the measured ones. This layer's mean shift is negative from the blank and positive from the stack with no layer, so the calculation doesn't show which way it moves a threshold.", "threshold_shift_of_all_cells_V": {"mean": -0.137, "standard_error": 0.065, "cells": 120, "mean_from_the_stack_with_no_layer": 0.294}, "left_out_of_the_mean_because": "the gap was under 0.2 eV", "r2SCAN": {"vacuum_step_hafnia_less_silica_eV": -0.855, "slab_gap_eV": 0.004, "highest_filled_state_shares": {"O": 0.96, "Si": 0.0, "Hf": 0.01, "Sn": 0.01, "Ti": 0.01}, "lowest_empty_state_shares": {"O": 0.96, "Si": 0.0, "Hf": 0.01, "Sn": 0.01, "Ti": 0.01}, "threshold_shift_V": -1.068, "largest_force_left_eV_per_angstrom": 0.304, "dopants": {"Sn": {"effective_coordination_number": 4.5, "oxygen_bond_angstrom": 2.036, "share_of_its_oxygens_on_Si": 0.38, "share_of_its_oxygens_on_Hf": 0.38}, "Ti": {"effective_coordination_number": 4.36, "oxygen_bond_angstrom": 1.878, "share_of_its_oxygens_on_Si": 0.26, "share_of_its_oxygens_on_Hf": 0.48}}, "Si_O_Si_bridges": 40, "oxygens_on_one_Si": 16, "O_O_bonds": 0}, "structure_from_the_learned_potentials": {"cell_angstrom": [10.5, 10.5, 31.0], "elements": "O O O O O O Si O Si Si Si O O O O O Si Si Si O O O O O O Si Si Si O O O Si O O O O Si O O O O Si O O O O Si Si O O Si Si O O Si O O O O O Si Si Si Si O O O Si O O O Si O O Hf O O Hf Hf Hf O O O Hf O O O O Hf O O O Hf O O Hf O O O O Hf O Hf O O Hf O O O O O O Hf Hf Hf O Hf Hf O O O Hf Hf O Hf O O O Hf O Hf O O O O O O O O Hf Hf O O Hf O Sn O Sn O O Ti Ti O O O Ti O O O O Sn Ti O O O Sn O O O Ti Sn Sn O O O O O O O Ti", "tags": "010001100100101110101101100111011110100001101111011100001100000110101010222211121121122122122121222111221222211122111111122211121211212121222211111111111111111111111111111111111111", "positions_angstrom": [[2.609, 7.785, 8.531], [7.118, 5.588, 14.93], [5.663, 5.964, 8.748], [4.306, 8.141, 6.582], [8.296, 1.01, 6.419], [8.858, 5.716, 20.284], [9.553, 0.365, 13.302], [8.242, 5.737, 7.743], [5.286, 4.387, 8.682], [7.519, 2.386, 12.308], [10.488, 8.053, 6.696], [6.395, 3.799, 7.672], [1.983, 3.902, 10.407], [2.153, 3.563, 5.962], [5.517, 3.395, 9.906], [3.756, 8.518, 10.781], [2.539, 3.831, 11.991], [8.825, 5.439, 6.256], [3.361, 9.066, 9.36], [3.838, 4.085, 8.02], [5.127, 1.014, 10.649], [0.968, 7.597, 11.714], [0.274, 1.742, 6.252], [7.543, 2.084, 10.696], [5.248, 3.823, 16.806], [6.728, 1.001, 6.749], [0.624, 3.317, 6.497], [0.807, 9.666, 15.128], [7.873, 6.825, 9.999], [0.576, 1.975, 21.611], [6.477, 1.127, 8.377], [6.199, 1.874, 9.804], [5.344, 10.111, 16.37], [6.587, 8.712, 11.302], [2.935, 5.402, 12.086], [6.797, 8.0, 7.767], [1.317, 2.936, 9.324], [1.538, 8.068, 6.179], [9.853, 0.628, 8.447], [2.889, 5.972, 6.507], [6.051, 10.086, 6.326], [10.312, 8.454, 12.518], [1.984, 1.711, 8.447], [4.785, 4.361, 5.603], [3.962, 0.18, 12.734], [1.501, 3.454, 13.161], [4.675, 1.487, 12.18], [0.895, 0.665, 9.198], [9.567, 6.902, 5.958], [0.504, 1.841, 10.288], [7.501, 7.425, 11.504], [2.545, 6.096, 16.076], [9.976, 4.324, 5.927], [4.895, 9.647, 8.647], [7.15, 6.618, 8.56], [6.222, 2.207, 5.766], [0.44, 8.45, 14.045], [8.981, 7.596, 12.158], [7.487, 4.775, 5.493], [0.604, 3.731, 8.051], [3.409, 4.463, 6.486], [5.507, 8.925, 7.329], [6.265, 3.812, 6.052], [6.676, 5.111, 13.419], [2.37, 9.671, 15.366], [0.049, 7.833, 8.348], [8.872, 1.739, 12.887], [2.859, 7.511, 6.947], [7.55, 3.953, 12.7], [9.984, 9.557, 6.348], [6.667, 6.327, 12.347], [9.77, 0.587, 6.84], [8.937, 3.559, 23.492], [1.944, 8.81, 23.499], [7.187, 10.223, 23.978], [3.687, 1.164, 25.507], [3.729, 4.537, 21.934], [3.647, 0.624, 19.805], [2.921, 3.402, 18.21], [5.439, 2.31, 25.08], [1.62, 10.121, 19.939], [7.081, 10.164, 21.817], [3.693, 8.855, 25.458], [2.122, 3.378, 21.326], [3.731, 7.73, 13.351], [1.94, 6.088, 23.69], [7.19, 6.414, 25.502], [2.035, 1.99, 16.907], [7.189, 4.973, 23.976], [1.94, 3.56, 23.495], [10.179, 1.472, 18.1], [5.442, 3.557, 23.494], [3.688, 10.222, 23.981], [5.122, 9.557, 19.613], [8.939, 8.808, 23.496], [6.788, 6.128, 19.992], [0.19, 6.414, 25.504], [5.438, 0.836, 23.692], [7.189, 1.165, 25.502], [10.165, 7.982, 19.248], [0.412, 5.953, 19.931], [7.776, 9.03, 16.692], [8.938, 2.311, 25.078], [3.69, 3.605, 25.452], [2.102, 7.481, 19.805], [1.941, 7.559, 25.082], [1.94, 0.837, 23.691], [0.188, 1.165, 25.505], [3.691, 6.412, 25.503], [5.116, 6.835, 20.871], [2.031, 2.077, 19.55], [6.429, 7.229, 18.373], [0.189, 10.224, 23.98], [3.69, 4.973, 23.976], [9.272, 8.541, 21.082], [9.112, 10.307, 20.044], [5.378, 3.333, 21.31], [1.437, 8.635, 18.232], [6.991, 4.932, 21.929], [4.288, 1.63, 18.043], [4.519, 3.762, 19.379], [5.44, 7.56, 25.078], [1.939, 2.31, 25.08], [0.188, 8.856, 25.456], [5.535, 8.637, 21.387], [3.671, 9.68, 21.721], [9.016, 2.253, 20.169], [8.939, 0.834, 23.69], [1.818, 8.692, 21.406], [5.438, 8.808, 23.493], [6.171, 2.732, 18.265], [7.238, 2.368, 21.85], [5.44, 6.085, 23.688], [2.415, 4.509, 16.494], [7.187, 8.856, 25.452], [4.149, 6.396, 16.029], [7.189, 3.607, 25.454], [3.701, 1.982, 21.433], [0.186, 3.607, 25.451], [0.189, 4.975, 23.977], [8.94, 7.56, 25.081], [8.94, 6.087, 23.69], [0.295, 7.306, 21.658], [8.7, 3.883, 21.309], [1.868, 6.12, 14.601], [4.897, 8.988, 12.358], [8.555, 9.745, 13.889], [3.499, 0.552, 16.346], [7.881, 0.978, 15.687], [0.078, 9.553, 16.628], [7.528, 1.013, 20.593], [7.118, 9.899, 15.094], [5.997, 9.122, 13.985], [3.009, 9.899, 17.988], [0.234, 4.609, 21.668], [5.433, 5.16, 15.628], [5.762, 1.59, 20.088], [10.39, 3.309, 15.709], [1.939, 9.957, 9.482], [6.132, 1.764, 12.91], [6.136, 9.147, 17.939], [2.325, 6.83, 13.006], [1.782, 7.075, 17.089], [5.165, 4.634, 13.874], [10.207, 10.009, 12.037], [1.726, 2.893, 15.088], [3.464, 1.891, 14.813], [10.327, 4.65, 18.377], [7.218, 0.554, 18.458], [9.74, 3.268, 17.401], [0.247, 6.509, 9.822], [8.879, 0.225, 17.267], [6.88, 4.018, 19.724], [7.952, 3.153, 17.411], [0.266, 0.565, 14.408], [3.771, 2.799, 12.012], [0.199, 9.901, 21.901], [7.419, 7.825, 20.989], [2.019, 4.632, 19.688], [0.167, 1.054, 20.195]]}, "structure_after_r2SCAN": {"cell_angstrom": [10.5, 10.5, 31.0], "elements": "O O O O O O Si O Si Si Si O O O O O Si Si Si O O O O O O Si Si Si O O O Si O O O O Si O O O O Si O O O O Si Si O O Si Si O O Si O O O O O Si Si Si Si O O O Si O O O Si O O Hf O O Hf Hf Hf O O O Hf O O O O Hf O O O Hf O O Hf O O O O Hf O Hf O O Hf O O O O O O Hf Hf Hf O Hf Hf O O O Hf Hf O Hf O O O Hf O Hf O O O O O O O O Hf Hf O O Hf O Sn O Sn O O Ti Ti O O O Ti O O O O Sn Ti O O O Sn O O O Ti Sn Sn O O O O O O O Ti", "tags": "010001100100101110101101100111011110100001101111011100001100000110101010222211121121122122122121222111221222211122111111122211121211212121222211111111111111111111111111111111111111", "positions_angstrom": [[2.609, 7.785, 8.531], [7.211, 5.822, 14.928], [5.663, 5.964, 8.748], [4.306, 8.141, 6.582], [8.296, 1.01, 6.419], [8.822, 5.699, 19.83], [9.642, 0.593, 13.096], [8.242, 5.737, 7.743], [5.286, 4.387, 8.682], [7.646, 2.614, 12.237], [10.488, 8.053, 6.696], [6.395, 3.799, 7.672], [2.225, 3.846, 10.254], [2.153, 3.563, 5.962], [5.482, 3.384, 9.899], [3.751, 8.564, 10.812], [2.745, 3.881, 11.822], [8.825, 5.439, 6.256], [3.362, 9.066, 9.352], [3.838, 4.085, 8.02], [5.269, 1.01, 10.712], [1.052, 7.723, 11.64], [0.274, 1.742, 6.252], [7.599, 2.266, 10.632], [5.001, 3.99, 16.634], [6.728, 1.001, 6.749], [0.624, 3.317, 6.497], [0.731, 9.816, 14.986], [7.906, 6.832, 9.975], [0.676, 2.033, 21.22], [6.477, 1.127, 8.377], [6.25, 1.911, 9.788], [5.33, 10.146, 15.996], [6.656, 8.827, 11.145], [3.221, 5.433, 11.833], [6.797, 8.0, 7.767], [1.394, 2.922, 9.258], [1.538, 8.068, 6.179], [9.853, 0.628, 8.447], [2.889, 5.972, 6.507], [6.051, 10.086, 6.326], [10.386, 8.578, 12.402], [1.992, 1.677, 8.364], [4.785, 4.361, 5.603], [4.259, 0.24, 12.908], [1.573, 3.591, 12.89], [4.88, 1.544, 12.227], [0.907, 0.672, 9.17], [9.567, 6.902, 5.958], [0.576, 1.872, 10.255], [7.551, 7.537, 11.432], [2.451, 6.159, 15.698], [9.976, 4.324, 5.927], [4.895, 9.647, 8.647], [7.15, 6.618, 8.56], [6.222, 2.207, 5.766], [0.235, 8.622, 13.99], [9.046, 7.76, 12.018], [7.487, 4.775, 5.493], [0.604, 3.731, 8.051], [3.409, 4.463, 6.486], [5.507, 8.925, 7.329], [6.265, 3.812, 6.052], [6.738, 5.32, 13.451], [2.298, 9.685, 15.18], [0.049, 7.833, 8.348], [9.079, 2.026, 12.701], [2.859, 7.511, 6.947], [7.596, 4.164, 12.679], [9.984, 9.557, 6.348], [6.705, 6.514, 12.342], [9.77, 0.587, 6.84], [8.934, 3.632, 23.064], [1.942, 8.883, 23.071], [7.185, 10.296, 23.55], [3.685, 1.237, 25.078], [3.712, 4.626, 21.498], [3.704, 0.657, 19.502], [2.991, 3.499, 17.805], [5.436, 2.384, 24.652], [1.636, 10.163, 19.491], [7.246, 10.109, 21.344], [3.69, 8.928, 25.03], [2.134, 3.485, 20.913], [3.889, 7.799, 13.323], [1.938, 6.161, 23.262], [7.188, 6.487, 25.074], [1.947, 1.984, 16.561], [7.186, 5.046, 23.548], [1.937, 3.633, 23.067], [10.165, 1.745, 17.735], [5.44, 3.63, 23.065], [3.686, 10.296, 23.553], [5.328, 9.556, 19.138], [8.936, 8.881, 23.068], [6.734, 6.057, 19.565], [0.188, 6.487, 25.076], [5.435, 0.909, 23.264], [7.187, 1.238, 25.074], [10.179, 7.983, 18.84], [0.372, 6.012, 19.527], [7.636, 9.106, 16.639], [8.936, 2.384, 24.649], [3.688, 3.679, 25.024], [2.11, 7.504, 19.447], [1.939, 7.632, 24.654], [1.937, 0.911, 23.263], [0.186, 1.239, 25.076], [3.688, 6.485, 25.074], [5.13, 6.885, 20.41], [2.109, 2.102, 19.14], [6.161, 6.814, 17.668], [0.187, 10.298, 23.552], [3.687, 5.046, 23.548], [9.215, 8.657, 20.627], [9.148, 10.31, 19.35], [5.323, 3.308, 20.991], [1.445, 8.623, 17.867], [6.978, 5.005, 21.477], [4.266, 1.653, 17.652], [4.501, 3.766, 19.096], [5.438, 7.633, 24.65], [1.937, 2.384, 24.652], [0.186, 8.929, 25.027], [5.604, 8.661, 20.944], [3.709, 9.707, 21.192], [9.076, 2.22, 19.908], [8.937, 0.908, 23.262], [1.776, 8.751, 20.998], [5.435, 8.881, 23.065], [6.114, 2.762, 17.925], [7.222, 2.404, 21.468], [5.438, 6.158, 23.259], [2.332, 4.548, 16.061], [7.184, 8.93, 25.024], [4.023, 6.574, 15.852], [7.187, 3.68, 25.026], [3.625, 2.019, 21.136], [0.184, 3.68, 25.023], [0.186, 5.048, 23.549], [8.937, 7.633, 24.653], [8.938, 6.16, 23.262], [0.211, 7.407, 21.234], [8.695, 3.9, 20.93], [1.881, 6.267, 14.183], [5.046, 9.023, 12.302], [8.507, 10.123, 13.682], [3.487, 0.52, 16.078], [8.034, 1.058, 15.65], [0.046, 9.718, 16.493], [7.501, 1.084, 20.178], [7.16, 9.976, 14.969], [6.265, 8.927, 13.889], [3.211, 9.727, 17.67], [0.238, 4.674, 21.226], [5.5, 5.46, 15.702], [5.629, 1.556, 19.84], [10.281, 3.482, 15.296], [1.951, 9.97, 9.488], [6.333, 1.897, 12.914], [5.728, 8.737, 17.384], [2.574, 6.908, 12.646], [1.573, 7.036, 16.722], [5.242, 4.874, 13.944], [10.298, 10.14, 11.908], [1.596, 2.974, 14.772], [3.379, 1.978, 14.68], [10.168, 4.728, 17.989], [7.244, 1.041, 18.225], [9.551, 3.4, 16.942], [0.126, 6.491, 9.804], [8.847, 0.222, 17.311], [6.939, 3.947, 19.343], [7.75, 3.457, 16.874], [0.344, 0.757, 14.238], [3.935, 2.825, 12.078], [0.14, 10.024, 21.399], [7.417, 7.869, 20.211], [1.961, 4.672, 19.158], [0.287, 1.147, 19.803]]}, "run_times": ["melt and quench of 2 cells with the learned potential PET-MAD, 64 runs (180 atoms): 2,502 to 6,397 s each on 4 vCPUs (AMD EPYC, Intel Xeon).", "r²SCAN relaxation, 127 runs (180 atoms): 124 to 801 s each on 16 vCPUs (AMD EPYC, Intel Xeon).", "HSE06 single point, 4 runs (180 atoms): 538 to 1,555 s each on 16 vCPUs (AMD EPYC, Intel Xeon)."]}